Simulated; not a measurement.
{"formula": "ZrFe4Sn", "space_group": "F-43m", "property": "orbital make-up of the electronic states", "method": {"name": "r²SCAN, with Löwdin's projections of the states", "program": "our DFT code", "known_error": "In our tests on 61 crystals, our DFT code and VASP agreed within 0.05 eV on a centre and 1 point on a share nine times in ten, but another choice of orbitals often changes a share by 10 to 60% of itself, and typically moves a centre by 0.1 eV, or by 0.3 for an early metal's d and 0.7 for a metal's p."}, "notes": ["Our DFT code projects the states on free atoms' orbitals, made orthogonal by Löwdin's method, and our own script averages over energy, so counts and shares are approximate.", "A shell's centre is the mean energy of the middle 80% of its filled states, over all its element's atoms, and its marks are the means around their 10% and 90% points. Its count includes its share of the bonds, so a formally empty shell has one too.", "Energies are from the Fermi level, and states are counted down to −12 eV, or −17 for Zr 4d, Sn 5s and Sn 5p. A shell may have gaps between its marks, so its centre is a mean and needn't be a level. Weight in a distant band can pull a mark far out, and the centre too.", "Densities of states are of both spins, and are converged to about 5%, except beside narrow peaks and in dips. Those at the Fermi level are averaged over about 0.1 eV, so beside a steep edge they take in its tail.", "The rest of the states lies in shells that aren't named, such as most elements' outer s, or in no orbital, as between the atoms. Most metals' empty p shells aren't projected on, so their neighbours' counts and shares take in part of that weight.", "These states are calculated without spin–orbit coupling, which would split Sn 5p.", "The remaining notes are on the crystal's structure and ground state.", "r²SCAN puts the magnetic metals Cr, Fe and Co too low in energy beside many of their compounds, so one that has been made can seem unstable, most of all where that element is among its competing phases.", "r²SCAN can give a metal moments that are too large, or that the real one lacks, and can choose the wrong order."], "structure": {"cell": {"a": 7.111}, "sites": [["Zr", "4a", 0, 0, 0], ["Fe", "16e", 0.6266, 0.6266, 0.6266], ["Sn", "4c", 0.25, 0.25, 0.25]], "relaxed_in": "r²SCAN", "starting_structure": "a calculated one from the Open Quantum Materials Database"}, "values": {"filled_shells": {"Zr 4d": {"electrons_per_atom": 3.3, "centre_eV": -2.23, "lower_mark_eV": -5.2, "upper_mark_eV": -0.4}, "Fe 3d": {"electrons_per_atom": 6.7, "centre_eV": -2.45, "lower_mark_eV": -4.3, "upper_mark_eV": -0.7}, "Sn 5s": {"electrons_per_atom": 1.4, "centre_eV": -8.28, "lower_mark_eV": -9.4, "upper_mark_eV": -3.6}, "Sn 5p": {"electrons_per_atom": 3.3, "centre_eV": -3.47, "lower_mark_eV": -5.8, "upper_mark_eV": -0.5}}, "states_at_the_fermi_level_per_eV_per_atom": 0.98, "mean_states_per_eV_per_atom_in_ranges_from_the_fermi_level": {"−1.5 to 0 eV": 1.15, "−0.3 to 0 eV": 1.17, "0 to 0.3 eV": 0.53, "0 to 1.5 eV": 0.53}, "shares_at_the_fermi_level_percent": {"Fe 3d": 61, "Zr 4d": 15, "Sn 5p": 9, "Sn 5s": 1, "the rest": 14}, "states_at_the_fermi_level_per_eV_per_atom_of_its_element": {"Zr 4d": 0.87, "Fe 3d": 0.9, "Sn 5s": 0.048, "Sn 5p": 0.53}}, "ground_state": {"method": "r²SCAN", "program": "our DFT code", "energy_above_hull_meV_per_atom": 65, "magnetic_order": "ferrimagnetic"}, "notes_on_the_results": {"notes": ["Within 1.5 eV of the Fermi level the density of states, per eV and atom and averaged over about 0.1 eV, is highest (1.52) at −0.75 eV. Within 1.5 eV of the Fermi level it is lowest (0.21) at +0.40 eV."]}, "run_times": {"this_property": ["Our DFT code, r²SCAN single point with density of states (6 atoms, 9×9×9 k-mesh, 16×16×16 k-mesh for the density of states, spin-polarised): 69 s on 4 vCPUs (AMD EPYC)."]}}